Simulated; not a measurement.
{"series": "The ions of Si(OEt)X3, in the gas", "what_changes": "the ligand X", "about": "These values are gathered from the members' own records, and the series may have further members that aren't given here. A pair of members is compared in the methods that have both. The methods disagree on it if two put it in opposite orders, each by more than any stated margin, and it's otherwise too close to tell if one is within that margin. Signs are counted likewise. A percentage is null where the mean size is within the margin. Agreement between methods doesn't show that they're right.", "quantities": [{"quantity": "the vertical ionisation energy, in eV", "methods_and_checks": ["Single points in PySCF, in a triple-zeta basis with diffuse functions (quadruple zeta for CCSD(T)), on ωB97X-D3(BJ) structures, with a shared spin–orbit shift and, unless the value is vertical, zero-point energy. A member may never have been made. The check that follows covers only the members that are marked as within it. On 58 measured vertical ionisation energies of main-group molecules (all closed-shell, and mostly halides, hydrides and organics), ωB97M-V is off by a mean of 0.14 eV (1.3%), which passes the limit of 3% that was set beforehand, as do its trends."], "members": [{"member": "SiH3(OEt) (X = H)", "ωB97M-V": 10.46, "PBE0-D3(BJ)": 10.21, "r²SCAN-D4": 10.03, "B2GP-PLYP-D3(BJ)": 10.62, "CCSD(T)": 10.69}, {"member": "SiMe3(OEt) (X = Me)", "ωB97M-V": 9.69, "PBE0-D3(BJ)": 9.36, "r²SCAN-D4": 9.13, "B2GP-PLYP-D3(BJ)": 9.85, "CCSD(T)": 9.92}, {"member": "SiF3(OEt) (X = F)", "ωB97M-V": 11.71, "PBE0-D3(BJ)": 11.51, "r²SCAN-D4": 11.26, "B2GP-PLYP-D3(BJ)": 11.92, "CCSD(T)": 11.99}, {"member": "Si(NMe2)3(OEt) (X = NMe2, dimethylamido)", "ωB97M-V": 7.87, "PBE0-D3(BJ)": 7.39, "r²SCAN-D4": 7.06, "B2GP-PLYP-D3(BJ)": 7.91}, {"member": "Si(OH)3(OEt) (X = OH, hydroxo)", "ωB97M-V": 10.65, "PBE0-D3(BJ)": 10.37, "r²SCAN-D4": 10.04, "B2GP-PLYP-D3(BJ)": 10.78, "CCSD(T)": 10.86}, {"member": "Si(OMe)3(OEt) (X = OMe, methoxo)", "ωB97M-V": 10.29, "PBE0-D3(BJ)": 9.75, "r²SCAN-D4": 9.27, "B2GP-PLYP-D3(BJ)": 10.25}], "agreement": {"margin": 0.05, "all methods": {"on_each_member's_sign": {"agree": 6, "disagree": 0}, "on_each_pair's_order": {"agree": 14, "disagree": 0, "too_close_to_tell": 1}}, "PBE0-D3(BJ) against ωB97M-V": {"on_each_member's_sign": {"agree": 6, "disagree": 0}, "on_each_pair's_order": {"agree": 15, "disagree": 0}, "mean_difference": -0.347, "mean_absolute_difference_as_percent_of_the_mean_size": 3.4, "mean_absolute_difference_in_changes_between_members_as_percent_of_their_mean_size": 11.0}, "r²SCAN-D4 against ωB97M-V": {"on_each_member's_sign": {"agree": 6, "disagree": 0}, "on_each_pair's_order": {"agree": 14, "disagree": 0, "too_close_to_tell": 1}, "mean_difference": -0.647, "mean_absolute_difference_as_percent_of_the_mean_size": 6.4, "mean_absolute_difference_in_changes_between_members_as_percent_of_their_mean_size": 18.3}, "B2GP-PLYP-D3(BJ) against ωB97M-V": {"on_each_member's_sign": {"agree": 6, "disagree": 0}, "on_each_pair's_order": {"agree": 15, "disagree": 0}, "mean_difference": 0.11, "mean_absolute_difference_as_percent_of_the_mean_size": 1.2, "mean_absolute_difference_in_changes_between_members_as_percent_of_their_mean_size": 7.4}, "CCSD(T) against ωB97M-V": {"on_each_member's_sign": {"agree": 4, "disagree": 0}, "on_each_pair's_order": {"agree": 6, "disagree": 0}, "mean_difference": 0.237, "mean_absolute_difference_as_percent_of_the_mean_size": 2.2, "mean_absolute_difference_in_changes_between_members_as_percent_of_their_mean_size": 3.4}}}, {"quantity": "the adiabatic ionisation energy, in eV", "methods_and_checks": ["Single points in PySCF, in a triple-zeta basis with diffuse functions (quadruple zeta for CCSD(T)), on ωB97X-D3(BJ) structures, with a shared spin–orbit shift and, unless the value is vertical, zero-point energy. A member may never have been made. Each ion has the lowest form that any start reached. Other isomers weren't searched for, and may lie lower. The check that follows covers only the members that are marked as within it. On 34 measured adiabatic ionisation energies of main-group molecules (mostly small hydrides, halides and alkyls, and none of Ga, In, Sn or Zn), ωB97M-V is off by a mean of 0.16 eV (1.6%), which passes the limit of 3% that was set beforehand, as do its trends."], "members": [{"member": "SiH3(OEt) (X = H)", "ωB97M-V": 9.89, "PBE0-D3(BJ)": 9.73, "r²SCAN-D4": 9.62, "B2GP-PLYP-D3(BJ)": 9.95, "CCSD(T)": 10.06}, {"member": "SiMe3(OEt) (X = Me)", "ωB97M-V": 9.14, "PBE0-D3(BJ)": 8.95, "r²SCAN-D4": 8.8, "B2GP-PLYP-D3(BJ)": 9.1, "CCSD(T)": 9.24}, {"member": "SiF3(OEt) (X = F)", "ωB97M-V": 10.75, "PBE0-D3(BJ)": 10.58, "r²SCAN-D4": 10.44, "B2GP-PLYP-D3(BJ)": 10.88, "CCSD(T)": 11.02}, {"member": "Si(NMe2)3(OEt) (X = NMe2, dimethylamido)", "ωB97M-V": 7.26, "PBE0-D3(BJ)": 6.94, "r²SCAN-D4": 6.73, "B2GP-PLYP-D3(BJ)": 7.16}, {"member": "Si(OH)3(OEt) (X = OH, hydroxo)", "ωB97M-V": 9.69, "PBE0-D3(BJ)": 9.53, "r²SCAN-D4": 9.37, "B2GP-PLYP-D3(BJ)": 9.76, "CCSD(T)": 9.87}, {"member": "Si(OMe)3(OEt) (X = OMe, methoxo)", "ωB97M-V": 9.46, "PBE0-D3(BJ)": 9.24, "r²SCAN-D4": 8.99, "B2GP-PLYP-D3(BJ)": 9.51}], "agreement": {"margin": 0.05, "all methods": {"on_each_member's_sign": {"agree": 6, "disagree": 0}, "on_each_pair's_order": {"agree": 15, "disagree": 0}}, "PBE0-D3(BJ) against ωB97M-V": {"on_each_member's_sign": {"agree": 6, "disagree": 0}, "on_each_pair's_order": {"agree": 15, "disagree": 0}, "mean_difference": -0.203, "mean_absolute_difference_as_percent_of_the_mean_size": 2.2, "mean_absolute_difference_in_changes_between_members_as_percent_of_their_mean_size": 5.0}, "r²SCAN-D4 against ωB97M-V": {"on_each_member's_sign": {"agree": 6, "disagree": 0}, "on_each_pair's_order": {"agree": 15, "disagree": 0}, "mean_difference": -0.373, "mean_absolute_difference_as_percent_of_the_mean_size": 4.0, "mean_absolute_difference_in_changes_between_members_as_percent_of_their_mean_size": 9.0}, "B2GP-PLYP-D3(BJ) against ωB97M-V": {"on_each_member's_sign": {"agree": 6, "disagree": 0}, "on_each_pair's_order": {"agree": 15, "disagree": 0}, "mean_difference": 0.0283, "mean_absolute_difference_as_percent_of_the_mean_size": 0.8, "mean_absolute_difference_in_changes_between_members_as_percent_of_their_mean_size": 7.5}, "CCSD(T) against ωB97M-V": {"on_each_member's_sign": {"agree": 4, "disagree": 0}, "on_each_pair's_order": {"agree": 6, "disagree": 0}, "mean_difference": 0.18, "mean_absolute_difference_as_percent_of_the_mean_size": 1.8, "mean_absolute_difference_in_changes_between_members_as_percent_of_their_mean_size": 10.3}}}, {"quantity": "the peak of the total cross section for ionisation by electrons, in Å²", "methods_and_checks": ["The binary-encounter-Bethe (BEB) model, on PySCF's Hartree–Fock orbitals with its threshold moved to DFT's ionisation energy, or on G₀W₀'s levels from ωB97X-D3(BJ). Both have core potentials beyond Ne. On 13 measured peak cross sections of main-group molecules (etchants, CO2 and halides of Si, Ga, Ge and Sn), BEB on Hartree–Fock's levels is off by a mean of 1.54 Å² (20.6%), and it misses the limits that were set beforehand (20% in values, 50% in their differences, and 85% of those with the right sign). On those 13, BEB on G₀W₀'s levels is off by 22.7%, and misses the limits too. On 7 more (alcohols, oxides of nitrogen and C2H2), which are too few to judge, the two are off by 12.5% and 20.6%, or 16.1% and 19.5% with a rough value for SiMe4."], "members": [{"member": "SiH3(OEt) (X = H)", "BEB on Hartree–Fock's levels": 10.7, "BEB on G₀W₀'s levels": 11.6}, {"member": "SiMe3(OEt) (X = Me)", "BEB on Hartree–Fock's levels": 18.4, "BEB on G₀W₀'s levels": 20.5}, {"member": "SiF3(OEt) (X = F)", "BEB on Hartree–Fock's levels": 10.8, "BEB on G₀W₀'s levels": 12.3}, {"member": "Si(NMe2)3(OEt) (X = NMe2, dimethylamido)", "BEB on Hartree–Fock's levels": 32.2, "BEB on G₀W₀'s levels": 36.9}, {"member": "Si(OH)3(OEt) (X = OH, hydroxo)", "BEB on Hartree–Fock's levels": 13.9, "BEB on G₀W₀'s levels": 15.9}, {"member": "Si(OMe)3(OEt) (X = OMe, methoxo)", "BEB on Hartree–Fock's levels": 21.3, "BEB on G₀W₀'s levels": 24.4}], "agreement": {"BEB on G₀W₀'s levels against BEB on Hartree–Fock's levels": {"on_each_member's_sign": {"agree": 6, "disagree": 0}, "on_each_pair's_order": {"agree": 15, "disagree": 0}, "mean_difference": 2.38, "mean_absolute_difference_as_percent_of_the_mean_size": 13.3, "mean_absolute_difference_in_changes_between_members_as_percent_of_their_mean_size": 16.7}}}, {"quantity": "the mean static electronic polarisability, in Å³", "methods_and_checks": ["ωB97M-V without its VV10 term, in PySCF, with all electrons in x2c-TZVPPall and diffuse functions. The polarisability is the electronic part alone, from the dipole in small static fields. The check that follows covers only the members that are marked as within it. On 16 measured polarisabilities (of hydrides, halides, three metallocenes and OsO4), ωB97M-V is off by a mean of 0.31 Å³ (3.6%), which passes the limit of 6% that was set beforehand, as do its trends."], "members": [{"member": "SiH3(OEt) (X = H)", "ωB97M-V": 8.61}, {"member": "SiMe3(OEt) (X = Me)", "ωB97M-V": 13.9}, {"member": "SiF3(OEt) (X = F)", "ωB97M-V": 7.6}, {"member": "Si(NMe2)3(OEt) (X = NMe2, dimethylamido)", "ωB97M-V": 22.7}, {"member": "Si(OH)3(OEt) (X = OH, hydroxo)", "ωB97M-V": 9.5}, {"member": "Si(OMe)3(OEt) (X = OMe, methoxo)", "ωB97M-V": 14.9}]}]}